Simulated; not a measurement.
{"formula": "YbTiSbO6", "space_group": "P312", "property": "magnetic ground state among collinear orders", "method": {"name": "r²SCAN", "program": "dft", "known_error": "On compounds of Ce, Yb and the actinides in our tests, it told rightly whether a magnet has a net moment or is an antiferromagnet in 29 of 41, and gave moments to 30 of 43 that have no magnetic order. Its competing phases and elements may have used any of our builds. Put on one zero, their energies agreed within 0.13 meV per atom in nine of ten, but about one magnetic run in fifty ended in another state."}, "notes": ["The moments are spins alone, and a site's is that within a sphere whose radius is about 0.4 of its atom's shortest bond.", "The values with spin–orbit coupling rest on a further run, with no atom moved and the spins started along c. All the others leave it out.", "r²SCAN binds trivalent Yb too weakly, by about 0.6 eV for each Yb atom beyond its usual error, and divalent YbCl₂ by 0.4, in our tests against measurement. It also puts Yb's filled 4f levels too high, which narrows the gap of a compound of divalent Yb or closes it.", "Beside the open 4f shell of trivalent Ce, Eu or Yb, the gap in r²SCAN usually opens at the 4f levels, and was 4 to 8 times too narrow in our tests on five oxides.", "With spin–orbit coupling a gap in r²SCAN is usually too narrow, so it needn't be nearer the real one than the gap without."], "caution": "Some of these results are doubtful; see the notes after them.", "structure": {"cell": {"a": 5.163, "c": 4.756}, "sites": [["Yb", "1a", 0, 0, 0], ["Ti", "1d", "1/3", "2/3", 0.5], ["Sb", "1f", "2/3", "1/3", 0.5], ["O", "6l", 0.0021, 0.36, 0.2747]], "relaxed_in": "r²SCAN", "starting_structure": "a guess, made by putting other elements into another crystal's structure, and relaxing or resizing it with learned potentials"}, "values": {"magnetic_order": "ferromagnetic", "kind_of_order_is_decided_in_this_method": false, "net_moment_μB_per_formula_unit": 1.0, "magnetisation_T": 0.11, "site_moments_μB": {"Yb": 0.94}, "with_spin_orbit": {"sizes_of_spin_moments_μB": {"Yb": 0.86}, "net_spin_moment_μB_per_formula_unit": 0.91}, "without_it_on_the_same_k_points": {"sizes_of_spin_moments_μB": {"Yb": 0.94}, "net_spin_moment_μB_per_formula_unit": 1.0}, "list_of_orders": [{"order": "spins opposed in all of the Yb–Yb pairs at 4.76 Å and none at 5.16 Å", "energy_meV_per_magnetic_atom": -0.2}, {"order": "spins opposed in all of the Yb–Yb pairs at 4.76 Å and 2/3 at 5.16 Å", "energy_meV_per_magnetic_atom": 0.0}, {"order": "parallel spins", "energy_meV_per_magnetic_atom": 0}, {"order": "spins opposed in half of the Yb–Yb pairs at 4.76 Å and 2/3 at 5.16 Å", "energy_meV_per_magnetic_atom": 0.0}]}, "ground_state": {"method": "r²SCAN", "program": "dft", "energy_above_hull_meV_per_atom": 33}, "notes_on_the_results": {"notes": ["By their coarse meshes of k-points, the list's energies can be several meV off.", "The lowest orders that were compared lie within 1 meV per magnetic atom of each other, so in this method the crystal would order only below about 10 K, if at all, unless other pairs of spins couple more strongly.", "The magnetic order is undecided, since the lowest states are too close to rank with confidence. One of them has opposed spins and no net moment, and the values are for another.", "This is the lowest state found from six collinear starts. The list's distances and energies, per Yb, are from rougher runs with fewer k-points, on the structure relaxed from parallel spins. With the full k-points, and relaxed only where that promised a gain, the best other state lies within 0.1 meV per Yb of it. The gap depends on the order: in r²SCAN and on the same k-points, another state, with opposed spins and no net moment, has a gap that is 0.13 eV wider. The list leaves out further states, from +0.1 up."]}}